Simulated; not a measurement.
{"formula": "CaZnP", "space_group": "C2/m", "property": "relaxed structure and formation energy", "method": {"name": "r²SCAN", "program": "dft", "known_error": "On compounds other than oxides and halides in our tests, it missed measured formation enthalpies by 0.06 eV per atom and volumes by 1.6% on average. Its competing phases and elements may have used any of our builds. Put on one zero, their energies agreed within 0.13 meV per atom in nine of ten, but about one magnetic run in fifty ended in another state."}, "notes": ["A learned potential took the relaxation's first steps, and DFT finished it. No distortion of lower symmetry was looked for, except any that an order of spins or orbitals brings, so the crystal may be unstable against one.", "The hull is built from a list of measured and predicted phases of these elements, in the same method. Most of those were relaxed by a learned potential and then loosely by DFT, which in a few left the potential's cell as it was.", "The formation energy is relative to fcc Ca, hcp Zn and black P (measured enthalpies usually start from red P or else from white P, which lies higher).", "Our list of phases has no other structure of this formula, so none was compared."], "structure": {"cell": {"a": 9.803, "b": 4.07, "c": 6.455, "beta": 100.68}, "sites": [["Ca", "4i", 0.1206, 0, 0.293], ["Zn", "4i", 0.3845, 0, 0.0663], ["P", "4i", 0.1757, 0, 0.7516]], "relaxed_in": "r²SCAN", "before_relaxation": {"source": "a calculated one from the Open Quantum Materials Database", "space_group": "C2/m", "cell": {"a": 9.816, "b": 4.08, "c": 6.499, "beta": 100.76}, "sites": [["Ca", "4i", 0.1204, 0, 0.2938], ["Zn", "4i", 0.3836, 0, 0.0667], ["P", "4i", 0.1759, 0, 0.7487]]}}, "values": {"formation_energy_eV_per_atom": -0.904, "energy_above_hull_meV_per_atom": 75, "cohesive_energy_eV_per_atom": 3.22, "band_gap_eV": 0.96, "gap_is_direct": false, "least_direct_gap_eV": 1.03, "density_g_per_cm3": 3.58, "volume_Å3_per_atom": 21.09, "magnetic_order": "none", "dimensions_of_bonding": 3, "is_polar": false, "nearest_neighbours_Å": {"Zn–P": 2.48, "Ca–P": 2.87}, "neighbours": {"Ca": "4 P (1 at 2.87, 2 at 2.90 and 1 at 2.91 Å) and 5 Zn (2 at 3.08, 1 at 3.20 and 2 at 3.22 Å) [1 more P at 3.63 Å]", "Zn": "3 P (2 at 2.48 and 1 at 2.60 Å), 1 Zn at 2.57 Å and 5 Ca (2 at 3.08, 1 at 3.20 and 2 at 3.22 Å)", "P": "3 Zn (2 at 2.48 and 1 at 2.60 Å) and 4 Ca (1 at 2.87, 2 at 2.90 and 1 at 2.91 Å)"}, "shortest_distances_of_other_pairs_Å": {"Ca–Ca": 3.88}, "lowest_mixture_of_other_formulas": [{"formula": "Ca2ZnP2", "space_group": "Cmc2_1", "share_of_atoms": 0.773, "formation_energy_eV_per_atom": -1.159, "structure_is_by_analogy": true}, {"formula": "Ca4Zn51", "space_group": "R-3", "share_of_atoms": 0.167, "formation_energy_eV_per_atom": -0.196, "structure_is_from": "the Materials Project"}, {"formula": "CaZn2P2", "space_group": "P-3m1", "share_of_atoms": 0.061, "formation_energy_eV_per_atom": -0.847, "structure_is_from": "the Materials Project"}], "energy_above_that_mixture_meV_per_atom": 75}, "notes_on_the_results": {"notes": ["Through its 4 P, Ca shares edges with 3 Ca and 1 Zn, and corners with 6 Ca (Ca–P–Ca 89 to 134°) and 10 Zn. Through its 3 P, Zn shares edges with 1 Ca and 2 Zn, and corners with 10 Ca and 2 Zn (Zn–P–Zn 111°).", "No moments survive from a start with parallel spins.", "The band gap is indirect, from the zone-boundary point k = (1, 0, 0) to the zone-boundary point k = (0, 0, 0.5). The least direct gap lies at the zone-boundary point k = (1, 0, 0). Here k is in the reciprocal axes of the conventional cell.", "At its size, the gap in r²SCAN is typically 20 to 40% too narrow, by our tests, and can be under half the real one."]}, "run_times": {"relaxation_and_ground_state": ["The learned potential PET-MAD, first guess at the structure, which DFT may not use (6 atoms): 10 s on 4 vCPUs (AMD EPYC).", "r²SCAN single point, 2 runs (6 atoms): 8 s (72 k-points, spin-polarised) and 10 s (300 k-points) on 4 vCPUs (AMD EPYC).", "r²SCAN relaxation (6 atoms, 162 k-points, 5 steps): 12 s on 4 vCPUs (AMD EPYC).", "r²SCAN single point with band energies, 2 runs (6 atoms, 72 k-points): 6 s (bands at 36 k-points) and 8 s (bands at 155 k-points) on 4 vCPUs (AMD EPYC).", "Together these used 3.6 vCPU-minutes."]}}